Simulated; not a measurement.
{"formula": "B6O", "space_group": "Cmcm", "property": "infrared spectrum", "method": {"name": "r²SCAN, from the harmonic vibrations at Γ and the Born charges", "program": "dft", "known_error": "In our tests of r²SCAN on 200 measured infrared and Raman lines of 41 crystals, half of the frequencies were within 1.6% and nine in ten within 7%, soft ones worst, but no intensity was compared with a measurement."}, "notes": ["By symmetry, the optical modes are 13Ag + 10B1g + 8B2g + 11B3g, seen in Raman spectra alone; 10B1u + 12B2u + 9B3u, seen in infrared spectra alone; and 8Au, seen in neither.", "Only a few kinds of bond are examined in naming a mode's motion, so it may also stretch others.", "The lines are at their harmonic, transverse frequencies. Stability away from Γ wasn't calculated. Intensities are areas, averaged over directions and for a mole of the formula as it's written. A relative one has the largest as 100, and is null where symmetry forbids the line. Brackets give the direction of the field that is absorbed. Only the main shares of the kinetic energy are given.", "The remaining notes are on the crystal's structure and ground state.", "The gap in r²SCAN is typically 20 to 30% too narrow, by our tests."], "caution": "Some of these results are doubtful; see the notes after them.", "structure": {"cell": {"a": 5.372, "b": 8.749, "c": 8.704}, "sites": [["B", "8f", 0, 0.0494, 0.0834], ["B", "8f", 0, 0.2559, 0.0876], ["B", "8g", 0.1653, 0.3242, 0.25], ["B", "8g", 0.1658, 0.9875, 0.25], ["B", "16h", 0.2373, 0.3454, 0.6492], ["O", "8f", 0, 0.3403, 0.561]], "relaxed_in": "r²SCAN", "starting_structure": "a calculated one from the Open Quantum Materials Database"}, "values": {"infrared_active_lines": 31, "strongest_line_cm-1": 1043, "its_intensity_km_per_mol": 758, "total_intensity_km_per_mol": 1966, "highest_polar_longitudinal_frequency_cm-1": 1152, "lines": [{"frequency_cm-1": 274, "symmetry": "B1g", "relative_intensity": null, "raman_active": true, "kinetic_energy": "B 83%, O 17%"}, {"frequency_cm-1": 279, "symmetry": "B1u (∥ c)", "relative_intensity": 0, "raman_active": false, "kinetic_energy": "O 63%, B 37%", "motion": "shifts B₃O groups"}, {"frequency_cm-1": 289, "symmetry": "Ag", "relative_intensity": null, "raman_active": true, "kinetic_energy": "B 92%"}, {"frequency_cm-1": 371, "symmetry": "B3g", "relative_intensity": null, "raman_active": true, "kinetic_energy": "O 83%, B 17%"}, {"frequency_cm-1": 384, "symmetry": "Ag", "relative_intensity": null, "raman_active": true, "kinetic_energy": "O 83%, B 17%"}, {"frequency_cm-1": 408, "symmetry": "B2u (∥ b)", "relative_intensity": 2, "raman_active": false, "kinetic_energy": "O 79%, B 21%", "motion": "bends B₃O groups"}, {"frequency_cm-1": 419, "symmetry": "Au", "relative_intensity": null, "raman_active": false, "kinetic_energy": "B 77%, O 23%", "motion": "shifts B₃O groups"}, {"frequency_cm-1": 483, "symmetry": "B3g", "relative_intensity": null, "raman_active": true, "kinetic_energy": "B 91%"}, {"frequency_cm-1": 508, "symmetry": "B2g", "relative_intensity": null, "raman_active": true, "kinetic_energy": "B 55%, O 45%"}, {"frequency_cm-1": 520, "symmetry": "B1u (∥ c)", "relative_intensity": 0, "raman_active": false, "kinetic_energy": "B 71%, O 29%"}, {"frequency_cm-1": 527, "symmetry": "B3g", "relative_intensity": null, "raman_active": true, "kinetic_energy": "B 62%, O 38%", "motion": "shifts B₃O groups"}, {"frequency_cm-1": 528, "symmetry": "B3u (∥ a)", "relative_intensity": 0, "raman_active": false, "kinetic_energy": "B 97%"}, {"frequency_cm-1": 530, "symmetry": "Au", "relative_intensity": null, "raman_active": false, "kinetic_energy": "B 86%"}, {"frequency_cm-1": 536, "symmetry": "B2g", "relative_intensity": null, "raman_active": true, "kinetic_energy": "B 100%", "motion": "turns B₃O groups"}, {"frequency_cm-1": 546, "symmetry": "Ag", "relative_intensity": null, "raman_active": true, "kinetic_energy": "B 51%, O 49%"}, {"frequency_cm-1": 547, "symmetry": "B1g", "relative_intensity": null, "raman_active": true, "kinetic_energy": "B 99%", "motion": "turns B₃O groups"}, {"frequency_cm-1": 559, "symmetry": "B3g", "relative_intensity": null, "raman_active": true, "kinetic_energy": "B 91%"}, {"frequency_cm-1": 560, "symmetry": "B1u (∥ c)", "relative_intensity": 1, "raman_active": false, "kinetic_energy": "B 82%, O 18%"}, {"frequency_cm-1": 563, "symmetry": "B2u (∥ b)", "relative_intensity": 0, "raman_active": false, "kinetic_energy": "B 74%, O 26%"}, {"frequency_cm-1": 566, "symmetry": "B3u (∥ a)", "relative_intensity": 0, "raman_active": false, "kinetic_energy": "B 95%"}, {"frequency_cm-1": 576, "symmetry": "B1g", "relative_intensity": null, "raman_active": true, "kinetic_energy": "B 94%"}, {"frequency_cm-1": 585, "symmetry": "Au", "relative_intensity": null, "raman_active": false, "kinetic_energy": "B 99%"}, {"frequency_cm-1": 591, "symmetry": "B2g", "relative_intensity": null, "raman_active": true, "kinetic_energy": "B 98%"}, {"frequency_cm-1": 596, "symmetry": "B2u (∥ b)", "relative_intensity": 0, "raman_active": false, "kinetic_energy": "B 74%, O 26%"}, {"frequency_cm-1": 628, "symmetry": "B1u (∥ c)", "relative_intensity": 0, "raman_active": false, "kinetic_energy": "B 97%"}, {"frequency_cm-1": 640, "symmetry": "Ag", "relative_intensity": null, "raman_active": true, "kinetic_energy": "B 91%"}, {"frequency_cm-1": 641, "symmetry": "B2g", "relative_intensity": null, "raman_active": true, "kinetic_energy": "B 99%"}, {"frequency_cm-1": 677, "symmetry": "Au", "relative_intensity": null, "raman_active": false, "kinetic_energy": "B 98%"}, {"frequency_cm-1": 681, "symmetry": "B3g", "relative_intensity": null, "raman_active": true, "kinetic_energy": "B 93%", "motion": "bends B₃O groups"}, {"frequency_cm-1": 686, "symmetry": "B1g", "relative_intensity": null, "raman_active": true, "kinetic_energy": "B 61%, O 39%"}, {"frequency_cm-1": 702, "symmetry": "B2u (∥ b)", "relative_intensity": 0, "raman_active": false, "kinetic_energy": "B 98%"}, {"frequency_cm-1": 715, "symmetry": "B3u (∥ a)", "relative_intensity": 2, "raman_active": false, "kinetic_energy": "B 81%, O 19%"}, {"frequency_cm-1": 742, "symmetry": "B3u (∥ a)", "relative_intensity": 2, "raman_active": false, "kinetic_energy": "B 98%", "motion": "stretches B–B"}, {"frequency_cm-1": 746, "symmetry": "B1g", "relative_intensity": null, "raman_active": true, "kinetic_energy": "B 100%", "motion": "stretches B–B"}, {"frequency_cm-1": 748, "symmetry": "Ag", "relative_intensity": null, "raman_active": true, "kinetic_energy": "B 99%", "motion": "stretches B–B"}, {"frequency_cm-1": 748, "symmetry": "B2u (∥ b)", "relative_intensity": 0, "raman_active": false, "kinetic_energy": "B 97%", "motion": "stretches B–B"}, {"frequency_cm-1": 764, "symmetry": "B1u (∥ c)", "relative_intensity": 0, "raman_active": false, "kinetic_energy": "B 97%"}, {"frequency_cm-1": 768, "symmetry": "B3u (∥ a)", "relative_intensity": 0, "raman_active": false, "kinetic_energy": "B 100%"}, {"frequency_cm-1": 768, "symmetry": "B3g", "relative_intensity": null, "raman_active": true, "kinetic_energy": "B 89%", "motion": "stretches B–B"}, {"frequency_cm-1": 790, "symmetry": "Au", "relative_intensity": null, "raman_active": false, "kinetic_energy": "B 96%", "motion": "stretches B–B"}, {"frequency_cm-1": 794, "symmetry": "B1u (∥ c)", "relative_intensity": 0, "raman_active": false, "kinetic_energy": "B 96%", "motion": "stretches B–B"}, {"frequency_cm-1": 799, "symmetry": "B2u (∥ b)", "relative_intensity": 4, "raman_active": false, "kinetic_energy": "B 100%", "motion": "stretches B–B"}, {"frequency_cm-1": 800, "symmetry": "Ag", "relative_intensity": null, "raman_active": true, "kinetic_energy": "B 99%", "motion": "stretches B–B"}, {"frequency_cm-1": 802, "symmetry": "B2u (∥ b)", "relative_intensity": 0, "raman_active": false, "kinetic_energy": "B 98%"}, {"frequency_cm-1": 807, "symmetry": "B2g", "relative_intensity": null, "raman_active": true, "kinetic_energy": "B 95%", "motion": "stretches B–B"}, {"frequency_cm-1": 808, "symmetry": "B3g", "relative_intensity": null, "raman_active": true, "kinetic_energy": "B 97%", "motion": "stretches B–B"}, {"frequency_cm-1": 811, "symmetry": "B1g", "relative_intensity": null, "raman_active": true, "kinetic_energy": "B 94%"}, {"frequency_cm-1": 820, "symmetry": "Au", "relative_intensity": null, "raman_active": false, "kinetic_energy": "B 100%", "motion": "stretches B–B"}, {"frequency_cm-1": 821, "symmetry": "Ag", "relative_intensity": null, "raman_active": true, "kinetic_energy": "B 94%", "motion": "stretches B–B"}, {"frequency_cm-1": 825, "symmetry": "B1g", "relative_intensity": null, "raman_active": true, "kinetic_energy": "B 95%"}, {"frequency_cm-1": 829, "symmetry": "B3g", "relative_intensity": null, "raman_active": true, "kinetic_energy": "B 96%", "motion": "stretches B–B"}, {"frequency_cm-1": 838, "symmetry": "Ag", "relative_intensity": null, "raman_active": true, "kinetic_energy": "B 87%"}, {"frequency_cm-1": 839, "symmetry": "B2g", "relative_intensity": null, "raman_active": true, "kinetic_energy": "B 85%", "motion": "stretches B–B"}, {"frequency_cm-1": 858, "symmetry": "B2g", "relative_intensity": null, "raman_active": true, "kinetic_energy": "B 91%", "motion": "stretches B–B"}, {"frequency_cm-1": 864, "symmetry": "B1u (∥ c)", "relative_intensity": 11, "raman_active": false, "kinetic_energy": "B 69%, O 31%"}, {"frequency_cm-1": 868, "symmetry": "B3u (∥ a)", "relative_intensity": 0, "raman_active": false, "kinetic_energy": "B 100%", "motion": "turns B₃O groups"}, {"frequency_cm-1": 886, "symmetry": "Au", "relative_intensity": null, "raman_active": false, "kinetic_energy": "B 68%, O 32%"}, {"frequency_cm-1": 887, "symmetry": "Ag", "relative_intensity": null, "raman_active": true, "kinetic_energy": "B 97%", "motion": "stretches B–B"}, {"frequency_cm-1": 892, "symmetry": "B2u (∥ b)", "relative_intensity": 1, "raman_active": false, "kinetic_energy": "B 88%"}, {"frequency_cm-1": 907, "symmetry": "B3u (∥ a)", "relative_intensity": 16, "raman_active": false, "kinetic_energy": "B 67%, O 33%", "motion": "bends B₃O groups"}, {"frequency_cm-1": 907, "symmetry": "B1u (∥ c)", "relative_intensity": 6, "raman_active": false, "kinetic_energy": "B 88%", "motion": "stretches B–B"}, {"frequency_cm-1": 908, "symmetry": "B1g", "relative_intensity": null, "raman_active": true, "kinetic_energy": "B 100%", "motion": "bends B₃O groups"}, {"frequency_cm-1": 922, "symmetry": "B2u (∥ b)", "relative_intensity": 1, "raman_active": false, "kinetic_energy": "B 98%", "motion": "stretches B–B"}, {"frequency_cm-1": 997, "symmetry": "B3g", "relative_intensity": null, "raman_active": true, "kinetic_energy": "B 69%, O 31%", "motion": "stretches B–O antisymmetrically"}, {"frequency_cm-1": 1024, "symmetry": "Au", "relative_intensity": null, "raman_active": false, "kinetic_energy": "B 77%, O 23%", "motion": "stretches B–O antisymmetrically"}, {"frequency_cm-1": 1037, "symmetry": "B1u (∥ c)", "relative_intensity": 92, "raman_active": false, "kinetic_energy": "B 82%, O 18%", "motion": "stretches B–O antisymmetrically"}, {"frequency_cm-1": 1043, "symmetry": "B3u (∥ a)", "relative_intensity": 100, "raman_active": false, "kinetic_energy": "B 82%, O 18%", "motion": "stretches B–O antisymmetrically"}, {"frequency_cm-1": 1051, "symmetry": "B1u (∥ c)", "relative_intensity": 2, "raman_active": false, "kinetic_energy": "B 99%", "motion": "stretches B–O symmetrically"}, {"frequency_cm-1": 1063, "symmetry": "B2g", "relative_intensity": null, "raman_active": true, "kinetic_energy": "B 76%, O 24%", "motion": "stretches B–O antisymmetrically"}, {"frequency_cm-1": 1066, "symmetry": "Ag", "relative_intensity": null, "raman_active": true, "kinetic_energy": "B 76%, O 24%", "motion": "stretches B–O antisymmetrically"}, {"frequency_cm-1": 1080, "symmetry": "B2u (∥ b)", "relative_intensity": 2, "raman_active": false, "kinetic_energy": "B 98%", "motion": "stretches B–O"}, {"frequency_cm-1": 1082, "symmetry": "B1g", "relative_intensity": null, "raman_active": true, "kinetic_energy": "B 75%, O 25%", "motion": "stretches B–O antisymmetrically"}, {"frequency_cm-1": 1105, "symmetry": "Ag", "relative_intensity": null, "raman_active": true, "kinetic_energy": "B 99%", "motion": "stretches B–O symmetrically"}, {"frequency_cm-1": 1112, "symmetry": "B3g", "relative_intensity": null, "raman_active": true, "kinetic_energy": "B 96%", "motion": "stretches B–O"}, {"frequency_cm-1": 1124, "symmetry": "B3u (∥ a)", "relative_intensity": 0, "raman_active": false, "kinetic_energy": "B 100%", "motion": "stretches B–B"}, {"frequency_cm-1": 1124, "symmetry": "B2u (∥ b)", "relative_intensity": 11, "raman_active": false, "kinetic_energy": "B 84%, O 16%", "motion": "stretches B–O antisymmetrically"}, {"frequency_cm-1": 1132, "symmetry": "B1g", "relative_intensity": null, "raman_active": true, "kinetic_energy": "B 99%", "motion": "stretches B–B"}, {"frequency_cm-1": 1141, "symmetry": "Ag", "relative_intensity": null, "raman_active": true, "kinetic_energy": "B 99%", "motion": "stretches B–B"}, {"frequency_cm-1": 1149, "symmetry": "B3g", "relative_intensity": null, "raman_active": true, "kinetic_energy": "B 99%", "motion": "stretches B–B"}, {"frequency_cm-1": 1150, "symmetry": "B2u (∥ b)", "relative_intensity": 3, "raman_active": false, "kinetic_energy": "B 89%", "motion": "stretches B–B"}, {"frequency_cm-1": 1152, "symmetry": "Ag", "relative_intensity": null, "raman_active": true, "kinetic_energy": "B 100%", "motion": "stretches B–B"}]}, "ground_state": {"method": "r²SCAN", "program": "dft", "energy_above_hull_meV_per_atom": 0, "magnetic_order": "none"}, "notes_on_the_results": {"notes": ["The second strongest line, at 1037 cm⁻¹, is 92% as strong as the strongest, so a small error could make them change places.", "The Born charges, as means over directions and each element's atoms, are 0.32 for B and −1.94 for O. A line's dipole needn't follow from the mean Born charges, since their principal values run from −0.37 to 2.00 for B and from −2.65 to −0.59 for O."]}, "run_times": {"this_property": ["r²SCAN DFPT Γ-point phonons, permittivity and Born charges with their ground state (28 atoms, 81 k-points, further k-points of its own for the field's response): 46 s on 16 vCPUs (Intel Xeon)."]}}